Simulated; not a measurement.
{"material": "amorphous SiO₂/largely crystalline HfO₂ with an oxide layer of 75% La and 25% Tc", "family": "dipole layers between amorphous silica and largely crystalline hafnia", "design": {"dopant": "La", "codopant": "Tc", "share": 25}, "added_cations_1e14_per_cm2": {"La": 5.44, "Tc": 1.81}, "method": "Learned potentials made this structure. NEP89 quenched the two films, and PET-MAD relaxed them, and then, with every mass set to 25 u, melted the middle of the stack at 5000 K, held it at 3200 K for 4.5 ps, cooled it to 1400 K in 9 ps and then to 100 K, and relaxed it. r²SCAN at 500 eV (PAW, Γ point, dipole correction) then relaxed it for up to 12 steps, towards 0.12 eV/Å. Atoms tagged 0 stayed where the potentials put them, and those tagged 2 moved as one body. The undoped stacks' and crystalline oxides' values were calculated beforehand in the DFT code, with the same PAW files. A threshold shift is the vacuum step of a blank, which is the same stack with a layer of HfO₂, less this stack's. In trials with Tc alone, no chain of bonds joined the silica to the hafnia in 8 of 11 cells. The shift of such a cell is that of two separate faces with the oxide between them, and not of a bonded gate stack.", "check_against_measurements": "This method missed its check: for six elements, differences between mean shifts were 0.32 V off, where 0.25 was allowed and predicting no change gives 0.44. That supports a large change's direction, and not its size. The other quantities are unchecked. No measured shift was compared for Tc.", "limits": "There is no silicon channel, gate metal or fixed charge, and the layer was put at the interface by hand. The potentials have no explicit long-range electrostatics. PET-MAD's energies favour large dipoles more than r²SCAN's do, so it probably exaggerates differences between layers. The slab's free faces can set its gap. The melt's height is fixed by an assumed volume for each oxide, which the added thickness mostly repeats.", "note": "This is one small glass. Its step scatters from glass to glass by 0.6 to 1.2 V, depending on the layer, so only the mean of many is a prediction. A state's shares are as the DFT code divides it among the atoms, and another division would give other shares.", "zero_of_the_shifts": "The blank only adds HfO₂ to HfO₂, which should shift nothing, yet its vacuum step lies 0.26 ± 0.05 V from that of the stack with no layer, for an unknown cause. So the zero of these shifts is unsure by about that much, and those from the blank were mostly more negative than the measured ones.", "threshold_shift_of_all_cells_V": {"mean": -0.511, "standard_error": 0.071, "cells": 113, "mean_from_the_stack_with_no_layer": -0.247}, "r2SCAN": {"vacuum_step_hafnia_less_silica_eV": -0.994, "slab_gap_eV": 1.166, "highest_filled_state_shares": {"O": 0.95, "Si": 0.0, "Hf": 0.05, "La": 0.0, "Tc": 0.0}, "lowest_empty_state_shares": {"O": 0.48, "Si": 0.0, "Hf": 0.01, "La": 0.02, "Tc": 0.49}, "threshold_shift_V": -0.577, "largest_force_left_eV_per_angstrom": 1.023, "dopants": {"La": {"effective_coordination_number": 5.47, "oxygen_bond_angstrom": 2.405, "share_of_its_oxygens_on_Si": 0.24, "share_of_its_oxygens_on_Hf": 0.62}, "Tc": {"effective_coordination_number": 4.04, "oxygen_bond_angstrom": 1.738, "share_of_its_oxygens_on_Si": 0.0, "share_of_its_oxygens_on_Hf": 0.25}}, "Si_O_Si_bridges": 44, "oxygens_on_one_Si": 8, "O_O_bonds": 0}, "structure_from_the_learned_potentials": {"cell_angstrom": [10.5, 10.5, 30.0], "elements": "O Si Si O O Si Si O O Si O O O O O O Si Si O O O O O Si O O O O O Si O O Si Si Si O O O O O Si O Si O O Si O Si O O O O O O Si Si Si O Si O Si O O O O O Si Si Si O O O O O O O Hf O O Hf Hf O Hf O Hf O O Hf O O O Hf O O Hf O Hf O O Hf O O O O Hf O O O Hf Hf O O O Hf O Hf O Hf O O O Hf O Hf O Hf O O O Hf O O Hf O O Hf O Hf O O O Hf O O O La O La La O O O La O Tc O La O O Tc O O O O O La O O", "tags": "011101101001001000001100111100000101100011010011010001100011010011011000122121121211212112122221111211222212211222212111211221121211122122112122111111111111111111111111", "positions_angstrom": [[3.617, 1.126, 7.258], [10.428, 3.13, 10.6], [8.998, 2.156, 13.018], [7.7, 0.653, 9.823], [2.63, 7.328, 5.432], [6.296, 6.044, 11.486], [3.911, 0.31, 10.722], [6.095, 4.151, 5.669], [8.157, 7.39, 15.065], [1.507, 3.139, 6.054], [9.418, 0.23, 5.886], [1.676, 8.121, 9.788], [2.141, 4.634, 5.815], [0.182, 6.115, 5.877], [6.263, 2.816, 9.966], [10.441, 2.784, 5.722], [6.279, 2.517, 5.859], [1.749, 6.162, 6.208], [7.219, 9.412, 6.737], [8.988, 1.961, 7.808], [3.151, 0.124, 12.128], [10.004, 3.118, 12.174], [2.459, 2.173, 5.158], [8.832, 9.543, 6.838], [7.621, 1.89, 12.133], [3.986, 9.336, 9.995], [10.169, 6.758, 10.907], [0.53, 8.984, 12.093], [9.32, 8.074, 6.442], [2.61, 7.685, 8.527], [4.846, 8.746, 6.198], [6.202, 2.205, 7.458], [6.778, 5.261, 6.659], [0.254, 9.911, 13.421], [9.443, 6.507, 6.813], [10.141, 1.61, 10.021], [9.921, 9.037, 14.546], [1.699, 2.822, 7.649], [9.465, 6.393, 8.445], [7.808, 2.2, 5.407], [3.226, 10.142, 13.711], [5.266, 4.885, 11.137], [3.26, 8.761, 5.975], [9.471, 4.279, 9.934], [5.09, 1.649, 5.142], [9.194, 1.832, 6.184], [3.214, 1.426, 9.728], [0.994, 7.666, 11.216], [9.324, 9.931, 8.337], [7.691, 6.078, 10.649], [3.969, 6.852, 8.841], [2.619, 8.9, 7.453], [6.53, 4.688, 8.159], [1.335, 4.772, 19.077], [6.774, 1.532, 10.804], [3.077, 2.262, 8.285], [6.088, 8.315, 7.105], [6.265, 6.781, 6.614], [9.182, 5.875, 9.976], [1.457, 3.528, 10.408], [3.602, 1.123, 5.627], [5.433, 0.695, 11.135], [8.343, 5.433, 6.314], [1.749, 6.509, 7.815], [9.868, 0.749, 13.137], [7.839, 0.053, 14.815], [5.746, 3.326, 8.536], [9.078, 0.897, 9.029], [4.858, 7.989, 9.781], [5.972, 8.356, 8.737], [3.092, 10.142, 5.125], [4.138, 3.494, 8.385], [4.136, 0.583, 14.649], [0.308, 7.875, 22.852], [0.357, 9.626, 24.807], [5.448, 7.452, 11.158], [1.723, 9.625, 23.332], [3.078, 2.964, 13.212], [8.152, 6.162, 17.54], [6.972, 2.618, 23.35], [2.824, 6.157, 19.578], [5.561, 0.873, 22.862], [7.677, 2.548, 19.142], [1.075, 2.651, 21.065], [9.564, 4.369, 24.442], [3.966, 4.574, 19.11], [8.416, 9.622, 24.872], [7.964, 5.85, 19.549], [4.819, 9.16, 16.943], [8.083, 4.368, 23.064], [6.109, 8.776, 14.47], [6.972, 6.119, 23.35], [3.159, 9.623, 24.866], [8.418, 6.122, 24.872], [1.723, 2.624, 23.329], [3.636, 8.553, 13.812], [5.371, 7.831, 20.765], [7.607, 9.153, 17.377], [6.903, 7.768, 19.405], [6.975, 9.62, 23.346], [6.727, 2.579, 21.134], [4.17, 6.163, 21.118], [5.602, 2.618, 24.822], [5.556, 4.368, 22.864], [1.722, 6.125, 23.332], [2.838, 7.875, 23.048], [6.36, 6.176, 13.129], [8.086, 7.87, 23.058], [9.562, 7.871, 24.442], [5.221, 4.311, 20.719], [4.314, 9.628, 20.476], [5.558, 7.864, 22.863], [8.416, 2.618, 24.875], [9.564, 0.872, 24.441], [5.603, 6.117, 24.823], [0.227, 4.531, 20.699], [0.306, 4.374, 22.85], [5.34, 0.861, 20.772], [9.475, 9.619, 21.055], [7.363, 2.684, 17.189], [0.359, 2.624, 24.808], [8.05, 9.703, 19.57], [6.755, 9.611, 21.222], [4.305, 4.372, 24.444], [5.601, 9.621, 24.813], [4.959, 7.136, 14.215], [9.09, 3.981, 19.651], [2.84, 0.872, 23.046], [6.557, 0.741, 19.148], [4.305, 7.871, 24.444], [4.166, 2.475, 20.666], [1.388, 0.718, 19.015], [0.296, 0.718, 20.67], [2.836, 4.377, 23.048], [0.358, 6.122, 24.808], [0.25, 7.997, 20.644], [0.311, 0.878, 22.85], [4.306, 0.871, 24.442], [1.516, 6.183, 21.224], [1.508, 9.598, 21.196], [8.089, 0.871, 23.055], [6.036, 7.76, 17.448], [3.16, 2.624, 24.859], [3.159, 6.125, 24.863], [9.536, 8.367, 18.996], [5.737, 0.71, 16.329], [2.554, 3.424, 15.972], [9.594, 7.938, 16.82], [2.631, 2.705, 18.697], [6.702, 6.038, 21.22], [9.532, 6.275, 20.731], [9.1, 1.079, 19.494], [3.017, 4.801, 11.285], [8.541, 2.965, 14.346], [7.881, 8.952, 14.174], [3.651, 5.378, 14.199], [7.454, 4.404, 15.69], [6.581, 4.376, 19.222], [5.256, 3.291, 15.154], [3.62, 3.67, 14.663], [4.056, 1.15, 17.893], [4.426, 7.409, 18.865], [1.588, 7.716, 19.026], [5.588, 6.438, 15.983], [8.065, 8.883, 12.516], [3.044, 9.602, 18.477], [2.076, 6.718, 11.931], [1.65, 10.256, 14.176]]}, "structure_after_r2SCAN": {"cell_angstrom": [10.5, 10.5, 30.0], "elements": "O Si Si O O Si Si O O Si O O O O O O Si Si O O O O O Si O O O O O Si O O Si Si Si O O O O O Si O Si O O Si O Si O O O O O O Si Si Si O Si O Si O O O O O Si Si Si O O O O O O O Hf O O Hf Hf O Hf O Hf O O Hf O O O Hf O O Hf O Hf O O Hf O O O O Hf O O O Hf Hf O O O Hf O Hf O Hf O O O Hf O Hf O Hf O O O Hf O O Hf O O Hf O Hf O O O Hf O O O La O La La O O O La O Tc O La O O Tc O O O O O La O O", "tags": "011101101001001000001100111100000101100011010011010001100011010011011000122121121211212112122221111211222212211222212111211221121211122122112122111111111111111111111111", "positions_angstrom": [[3.617, 1.126, 7.258], [10.468, 3.09, 10.483], [9.053, 2.181, 12.879], [7.7, 0.615, 9.82], [2.63, 7.328, 5.432], [6.335, 5.882, 11.269], [3.909, 0.301, 10.703], [6.095, 4.151, 5.669], [8.096, 7.218, 14.393], [1.507, 3.139, 6.054], [9.418, 0.23, 5.886], [1.699, 8.11, 9.791], [2.141, 4.634, 5.815], [0.182, 6.115, 5.877], [6.228, 2.734, 9.938], [10.441, 2.784, 5.722], [6.279, 2.517, 5.859], [1.749, 6.162, 6.208], [7.219, 9.412, 6.737], [8.988, 1.961, 7.808], [3.02, 0.098, 12.017], [10.118, 3.118, 12.065], [2.459, 2.173, 5.158], [8.832, 9.543, 6.838], [7.635, 1.981, 12.048], [4.012, 9.309, 10.017], [10.432, 6.52, 10.909], [0.575, 8.874, 12.082], [9.32, 8.074, 6.442], [2.61, 7.685, 8.527], [4.846, 8.746, 6.198], [6.202, 2.205, 7.458], [6.778, 5.261, 6.659], [0.161, 9.906, 13.298], [9.443, 6.507, 6.813], [10.176, 1.559, 9.976], [9.717, 9.073, 14.327], [1.699, 2.822, 7.649], [9.465, 6.393, 8.445], [7.808, 2.2, 5.407], [3.061, 10.239, 13.618], [5.333, 4.884, 10.606], [3.26, 8.761, 5.975], [9.471, 4.214, 9.838], [5.09, 1.649, 5.142], [9.194, 1.832, 6.184], [3.243, 1.413, 9.706], [1.141, 7.604, 11.235], [9.324, 9.931, 8.337], [7.805, 6.096, 10.619], [3.969, 6.852, 8.841], [2.619, 8.9, 7.453], [6.53, 4.688, 8.159], [1.115, 4.701, 18.322], [6.763, 1.49, 10.789], [3.077, 2.262, 8.285], [6.088, 8.315, 7.105], [6.265, 6.781, 6.614], [9.291, 5.82, 9.954], [1.476, 3.525, 10.202], [3.602, 1.123, 5.627], [5.426, 0.659, 11.184], [8.343, 5.433, 6.314], [1.749, 6.509, 7.815], [9.831, 0.731, 12.899], [7.515, -0.075, 14.193], [5.746, 3.326, 8.536], [9.069, 0.882, 9.016], [4.862, 7.965, 9.774], [5.972, 8.356, 8.737], [3.092, 10.142, 5.125], [4.138, 3.494, 8.385], [3.913, 0.851, 14.426], [0.079, 7.816, 22.1], [0.127, 9.567, 24.054], [5.407, 7.33, 11.156], [1.493, 9.566, 22.58], [3.202, 2.674, 12.491], [7.809, 6.107, 16.816], [6.742, 2.559, 22.598], [2.59, 6.09, 18.784], [5.331, 0.814, 22.11], [7.534, 2.571, 18.517], [0.879, 2.581, 20.292], [9.334, 4.31, 23.69], [3.76, 4.539, 18.319], [8.186, 9.563, 24.12], [7.783, 5.932, 18.914], [4.703, 9.277, 16.358], [7.853, 4.309, 22.311], [5.996, 8.44, 13.549], [6.742, 6.06, 22.598], [2.929, 9.564, 24.114], [8.188, 6.063, 24.12], [1.493, 2.565, 22.577], [3.455, 8.661, 13.791], [5.071, 7.797, 20.063], [7.435, 9.079, 16.686], [6.548, 7.74, 18.676], [6.745, 9.561, 22.594], [6.477, 2.516, 20.35], [3.916, 6.108, 20.348], [5.372, 2.559, 24.07], [5.326, 4.308, 22.112], [1.492, 6.066, 22.58], [2.608, 7.816, 22.296], [6.22, 5.741, 12.872], [7.857, 7.811, 22.306], [9.332, 7.812, 23.69], [5.007, 4.297, 19.981], [4.049, 9.541, 19.829], [5.328, 7.805, 22.111], [8.187, 2.559, 24.123], [9.334, 0.812, 23.689], [5.373, 6.057, 24.07], [0.019, 4.466, 19.976], [0.077, 4.314, 22.098], [5.02, 0.86, 19.849], [9.289, 9.528, 20.252], [7.1, 2.68, 16.6], [0.129, 2.565, 24.055], [7.799, 9.628, 18.882], [6.521, 9.565, 20.459], [4.075, 4.313, 23.692], [5.372, 9.561, 24.061], [4.536, 7.006, 13.52], [8.922, 4.012, 18.874], [2.61, 0.813, 22.294], [6.474, 0.68, 18.383], [4.075, 7.812, 23.692], [3.907, 2.552, 20.072], [1.149, 0.641, 18.241], [0.096, 0.643, 19.926], [2.606, 4.318, 22.296], [0.128, 6.063, 24.056], [0.001, 7.864, 19.956], [0.081, 0.819, 22.098], [4.077, 0.812, 23.69], [1.313, 6.128, 20.452], [1.287, 9.49, 20.416], [7.859, 0.812, 22.303], [5.784, 7.753, 16.76], [2.93, 2.564, 24.106], [2.93, 6.066, 24.111], [9.032, 7.872, 18.481], [5.847, 0.745, 15.974], [2.44, 3.039, 15.292], [9.475, 7.704, 16.303], [2.405, 2.651, 18.104], [6.478, 6.046, 20.505], [9.305, 6.126, 20.23], [8.913, 1.052, 18.84], [3.108, 4.771, 10.923], [8.671, 2.992, 14.2], [7.725, 8.805, 13.611], [3.553, 4.962, 13.606], [7.244, 4.516, 15.081], [6.416, 4.415, 18.553], [5.226, 3.079, 14.627], [3.594, 3.232, 14.053], [4.012, 1.024, 17.907], [4.096, 7.389, 18.096], [1.214, 7.625, 18.202], [5.147, 6.496, 15.296], [8.197, 8.837, 12.004], [2.777, 9.514, 17.835], [2.389, 6.791, 11.913], [1.499, 10.33, 14.114]]}, "run_times": ["melt and quench of 2 cells with the learned potential PET-MAD, 64 runs (168 atoms): 2,134 to 11,784 s each on 4 vCPUs (AMD EPYC, Intel Xeon).", "r²SCAN relaxation, 128 runs (168 atoms): 155 to 1,141 s each on 16 vCPUs (AMD EPYC, Intel Xeon).", "HSE06 single point, 4 runs (168 atoms): 984 to 2,833 s each on 16 vCPUs (AMD EPYC, Intel Xeon)."]}